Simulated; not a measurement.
{"formula": "CeTe3", "space_group": "Cmcm", "property": "sound speeds, the Debye temperature, and rough estimates of the thermal conductivity", "method": {"name": "Christoffel's equation for sound, starting from the crystal as relaxed in LAK", "program": "VASP 6.6.1", "in_general": "The elastic constants, from strained cells in the ground state's own method, give the speeds and the Debye temperature. Cahill's model gives the conductivity of a glass, and Slack's formula a rough one for the crystal, with no scattering calculated and the anharmonicity guessed from Poisson's ratio. In our test on 51 measured crystals, with r²SCAN's elastic constants, Slack's was typically off by a factor of 2.6, either way. The ground state's own program gives the stresses. Our own scripts fit the elastic constants to them, and apply the published formulas.", "caveats": ["The ground state's runs didn't search the filling of the open d or f shell, so a state of lower energy, perhaps with a gap, may have been missed."]}, "structure": {"cell": {"a": 4.486, "b": 27.585, "c": 4.454}, "sites": [["Ce", "4c", 0, 0.171, 0.25], ["Te", "4c", 0, 0.2942, 0.25], ["Te", "4c", 0, 0.5749, 0.25], ["Te", "4c", 0, 0.9252, 0.25]], "relaxed_in": "LAK", "starting_structure": "a calculated one from the Materials Project"}, "values": {"longitudinal_sound_speed_of_a_polycrystal_in_km/s": null, "shear_sound_speed_of_a_polycrystal_in_km/s": null, "Debye_mean_of_the_sound_speeds_in_km/s": null, "highest_sound_speed_in_any_direction_in_km/s": null, "lowest_sound_speed_in_any_direction_in_km/s": null, "acoustic_impedance_of_a_polycrystal_in_MRayl": null, "Debye_temperature_from_the_elastic_constants_in_K": null, "least_lattice_thermal_conductivity_at_300_K_by_Cahill's_model_in_W/(m_K)": null, "lattice_thermal_conductivity_at_300_K_by_Slack's_formula_in_W/(m_K)": null}, "notes_on_the_results": {"notes": ["Sound, from the elastic constants by VASP's LAK: not settled, since a strained cell's calculation failed."]}, "run_times": {"this_calculation": ["The learned potential PET-OMat, finite-difference Hessian to precondition DFT's relaxation, 4 runs (8 atoms): 8 to 9 s each on 4 vCPUs (AMD EPYC), summing to 35 s.", "VASP, LAK relaxation in a fixed cell for the elastic constants, unfinished (8 atoms, 15×15×15 k-mesh, spin-polarised): 5.0 h on 32 vCPUs (AMD EPYC).", "Together these used 160 vCPU-hours."]}}